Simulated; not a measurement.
{"formula": "As2S3", "space_group": "P2_1/c", "property": "point defect", "of": {"defect": "P on S's site", "site": ["S", "4e", 0.1672, 0.1028, 0.1517]}, "method": {"name": "r²SCAN+rVV10 supercell at one k-point, searched from several starting structures in PBEsol, corrected for its size, and set against HSE06's band edges", "program": "VASP 6.6.1, with our DFT code for the band edges and the permittivity, and pydefect 0.10.1 for the correction", "known_error": "Twenty-four acceptors' levels were 0.26 eV from measured ones on average, and mostly too deep; formation energies were 0.5 eV off for Schottky and Frenkel pairs, nearly all in halides, and a like calculation of neutral oxygen vacancies was 0.8 eV off."}, "notes": ["Charges from +1 to −1 were calculated, in a supercell of 60 atoms whose images lie 9.6 Å apart. There, at one mean-value k-point, away from Γ, VASP relaxed nine defect structures with PBEsol, and then, with r²SCAN+rVV10, the best at each charge that the defect held. A relaxation stops, often at its first step in the second functional, once it is predicted to gain under 4 meV more in the first or 8 meV in the second, and that gain is counted. One that runs out of steps may have up to 50 meV left. The size correction (after Kumagai and Oba) uses a static permittivity of 5.7 to 12.7 by axis. Of three sites it is on the one that is lowest at a charge of −1, by 0.11 and 0.24 eV in PBEsol. Its other charges were started only there, and on another site its levels may differ.", "The remaining notes are on the crystal's structure and ground state.", "The gap in r²SCAN+rVV10 is typically 20 to 30% too narrow, by our tests."], "caution": "Some of these results are doubtful; see the notes after them.", "structure": {"cell": {"a": 4.28, "b": 9.634, "c": 12.196, "beta": 110.07}, "sites": [["As", "4e", 0.0992, 0.3075, 0.2342], ["As", "4e", 0.3762, 0.179, 0.0129], ["S", "4e", 0.0569, 0.7061, 0.1224], ["S", "4e", 0.1672, 0.1028, 0.1517], ["S", "4e", 0.3865, 0.6222, 0.9007]], "relaxed_in": "r²SCAN+rVV10", "starting_structure": "a measured one from the Crystallography Open Database"}, "values": {"host_band_gap_eV": 2.72, "stable_charges": [1, 0, -1], "transition_levels": [{"charges": "+1/0", "above_valence_band_eV": 0.52, "below_conduction_band_eV": 2.21}, {"charges": "0/-1", "above_valence_band_eV": 1.25, "below_conduction_band_eV": 1.47}], "formation_energy_with_fermi_level_at_valence_band_top_eV": {"+1": 1.29, "0": 1.8, "-1": 3.05}, "formation_energy_with_fermi_level_in_mid_gap_eV": 1.69, "growth_for_these_energies": {"favours_the_defect": "most", "chemical_potentials_from_elements_at_0_K_eV": {"P": -0.47, "S": -0.21}, "in_equilibrium_with": ["solid As₄S₄ from the Materials Project", "solid AsPS₄ (structure by analogy)"]}, "unpaired_electrons": {"+1": 0, "0": 1, "-1": 0}, "capture_of_a_carrier": {"charge_before": 0, "captures": "electron", "zero_phonon_line_eV": 1.47, "relaxation_energy_eV": 0.3, "mean_phonon_energy_meV": 29, "huang_rhys_factor": 10.3, "classical_barrier_to_nonradiative_capture_eV": 1.17, "emission_peak_if_radiative_eV": 1.18, "emission_width_at_300_K_eV": 0.31}}, "ground_state": {"method": "r²SCAN+rVV10", "program": "our DFT code", "energy_above_hull_meV_per_atom": 0, "magnetic_order": "none"}, "notes_on_the_results": {"notes": ["Aligned by the mean electrostatic potential, HSE06's valence-band top lies 0.35 eV below r²SCAN+rVV10's, and its conduction-band bottom 0.29 eV above r²SCAN+rVV10's, whose gap is 2.09 eV with the supercell's settings. Unless it is said below, a deep level stays put while those edges move, so its depth changes by that edge's shift.", "At a charge of −1, it has 2 As at 2.29 Å, where S had 2 As at 2.28 Å. At a charge of 0, with one unpaired electron and 62% of the atoms' spin on one P, it has 2 As at 2.34 to 2.37 Å, where S had 2 As at 2.28 Å, and lies 0.3 Å off the site. At a charge of +1, it has 3 As at 2.37 to 2.44 Å, where S had 2 As at 2.28 Å, and lies 0.9 Å off the site.", "At a charge of 0 the defect can capture an electron from the conduction-band bottom, which frees 1.47 eV. The atoms then move, by 2.8 amu^½ Å in mass-weighted distance, and give 0.30 eV to phonons, so the emission peaks at 1.18 eV. Of that relaxation, 0.07 eV is the correction for the cell's size, mostly for the ions' polarisation beyond it. The motion and its forces are only those within the cell. By the forces that set off that motion, the phonons' mean energy is 29 meV, and so the Huang–Rhys factor is 10. That makes the band 0.22 eV wide at half its height in the cold, and 0.31 eV at 300 K. The two states' parabolas cross 1.2 eV up, which is the classical barrier to capture without light. Any error in HSE06's gap passes into these energies. Stiff modes rule the phonons' mean energy, so the Huang–Rhys factor is a lower bound. In our tests in GaN, this method's emission peaks were 0.15 to 0.9 eV too low.", "Only the nearest neighbours are listed, so longer bonds may be left out. HSE06 often makes so wide a gap too narrow, by a few tenths of an eV or, in the widest, by over 2 eV, so levels may lie further from one edge or both than is given, and one just inside the true gap may be missed. The edges' error also passes into the formation energies of charged states, and of those with a shallow or localised carrier."]}, "run_times": {"this_property": ["Our DFT code, r²SCAN single point (20 atoms, 20 k-points): 9 s on 4 vCPUs (AMD EPYC).", "Our DFT code, r²SCAN single point (20 atoms, 84 k-points): 10 s on 16 vCPUs (AMD EPYC).", "Our DFT code, r²SCAN single point with band energies, 4 runs (20 atoms): from 6 s (20 k-points, bands at 37 k-points) to 14 s (20 k-points, bands at 72 k-points) on 16 vCPUs (AMD EPYC), summing to 38 s.", "Our DFT code, HSE06 single point with band energies (20 atoms, 24 k-points, bands at 1 k-point): 3.0 min on 16 vCPUs (AMD EPYC).", "Our DFT code, r²SCAN DFPT Γ-point phonons, permittivity and Born charges with their ground state (20 atoms, 45 k-points, 45-point k-mesh for the density and further k-points of its own for the field's response): 2.1 min on 16 vCPUs (AMD EPYC).", "pydefect, finite-size charge corrections, 10 runs: 2 to 3 s each on 4 vCPUs (AMD EPYC), summing to 26 s.", "Its runs, timed or not, include those on the perfect crystal, and any on an element, but not those behind its hull of competing phases."]}}